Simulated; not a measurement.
{"material": "amorphous SiO₂/largely crystalline HfO₂ with an oxide layer of 50% Al and 50% Ca, at 3.6×10¹⁴ cations/cm²", "family": "thinner and thicker dipole layers between amorphous silica and largely crystalline hafnia", "design": {"dopant": "Al", "codopant": "Ca", "share": 50, "cations": 4}, "added_cations_1e14_per_cm2": {"Al": 1.81, "Ca": 1.81}, "method": "Learned potentials made this structure. NEP89 quenched the two films, and PET-MAD relaxed them, and then, with every mass set to 25 u, melted the middle of the stack at 5000 K, held it at 3200 K for 4.5 ps, cooled it to 1400 K in 9 ps and then to 100 K, and relaxed it. r²SCAN at 500 eV (PAW, Γ point, dipole correction) then relaxed it for up to 12 steps, towards 0.12 eV/Å. Atoms tagged 0 stayed where the potentials put them, and those tagged 2 moved as one body. The undoped stacks' and crystalline oxides' values were calculated beforehand in the DFT code, with the same PAW files. A threshold shift is the vacuum step of a blank, which is the same stack with a layer of HfO₂, less this stack's. The blank's layer has as many cations as this one. What HSE06 adds to the blank is taken from a blank with eight. No cell was tested for whether bonds still join the silica to the hafnia.", "check_against_measurements": "At this dose the method failed its check. With La, Al and Y, mean shifts from the blank were 0.165 V off, where predicting no shift gives 0.166, though the three came out in the measured order. From the stack with no layer, which wasn't the check's zero, they were 0.05 V off. The measured values were interpolated or scaled from other doses, and the other elements and quantities are unchecked at this one. Measured with Al alone, in other stacks: +40 mV for each 10¹⁴/cm² (Suarez-Segovia et al., IEEE Electron Device Letters), and +0.12 V for 0.56 nm of its oxide (Zheng et al., IEEE Transactions on Electron Devices, 2022). No measured shift was compared for Ca.", "limits": "There is no silicon channel, gate metal or fixed charge, and the layer was put at the interface by hand. The potentials have no explicit long-range electrostatics. PET-MAD's energies favour large dipoles more than r²SCAN's do, so it probably exaggerates differences between layers. The slab's free faces can set its gap. The melt's height is fixed by an assumed volume for each oxide, which the added thickness mostly repeats.", "note": "This is one small glass. Its step scatters from glass to glass by 0.6 to 1.2 V, depending on the layer, so only the mean of many is a prediction. A state's shares are as the DFT code divides it among the atoms, and another division would give other shares.", "zero_of_the_shifts": "The blank only adds HfO₂ to HfO₂, which should shift nothing, yet its vacuum step lies 0.21 ± 0.05 V from that of the stack with no layer, for an unknown cause. So the zero of these shifts is unsure by about that much, and those from the blank were mostly more negative than the measured ones.", "threshold_shift_of_all_cells_V": {"mean": -0.305, "standard_error": 0.076, "cells": 128, "mean_from_the_stack_with_no_layer": -0.091}, "r2SCAN": {"vacuum_step_hafnia_less_silica_eV": -0.636, "slab_gap_eV": 4.366, "highest_filled_state_shares": {"O": 0.94, "Si": 0.02, "Hf": 0.03, "Al": 0.0, "Ca": 0.01}, "lowest_empty_state_shares": {"O": 0.41, "Si": 0.0, "Hf": 0.58, "Al": 0.0, "Ca": 0.0}, "threshold_shift_V": -0.907, "largest_force_left_eV_per_angstrom": 0.068, "dopants": {"Al": {"effective_coordination_number": 3.92, "oxygen_bond_angstrom": 1.759, "share_of_its_oxygens_on_Si": 0.43, "share_of_its_oxygens_on_Hf": 0.57}, "Ca": {"effective_coordination_number": 5.61, "oxygen_bond_angstrom": 2.425, "share_of_its_oxygens_on_Si": 0.36, "share_of_its_oxygens_on_Hf": 0.82}}, "Si_O_Si_bridges": 42, "oxygens_on_one_Si": 11, "O_O_bonds": 0}, "structure_from_the_learned_potentials": {"cell_angstrom": [10.5, 10.5, 28.0], "elements": "O Si Si Si O O O Si O O O O O O O Si O O Si Si O O Si O O Si O O Si O Si O Si O Si O O O Si O O O O O Si Si O O O Si O O O O Si O O Si O O O O O Si O Si O Si Si Si O O O O O Hf O Hf O O Hf Hf Hf Hf Hf O O O Hf O O O O Hf O Hf O O O O O O O O O O O O O Hf O Hf Hf O Hf Hf O O O O Hf Hf O O O Hf O O Hf O Hf Hf Hf O O O Hf O O O O Hf O O O Al Ca O O O O Ca Al", "tags": "111010100110101011000100100011101000011111101111011010101000010100111010111121111111212121222221221212221222122122211111211122211122221122122121111111111", "positions_angstrom": [[9.861, 0.366, 17.412], [6.944, 9.386, 10.684], [2.102, 7.845, 11.978], [6.634, 8.382, 7.677], [6.004, 2.024, 13.037], [3.826, 2.789, 8.992], [8.458, 9.5, 11.281], [9.465, 2.589, 8.445], [0.504, 2.255, 7.981], [9.94, 9.86, 13.614], [0.924, 7.922, 10.842], [0.215, 10.23, 7.939], [6.298, 8.106, 11.431], [9.564, 5.928, 6.258], [6.211, 0.34, 10.945], [0.152, 10.073, 6.303], [8.499, 3.93, 11.869], [5.663, 3.085, 10.754], [8.408, 1.641, 6.008], [4.251, 2.934, 7.453], [5.741, 6.997, 7.679], [1.888, 0.451, 13.005], [5.97, 5.375, 7.6], [7.142, 5.053, 6.536], [5.944, 5.54, 11.719], [5.689, 0.572, 6.27], [8.088, 7.968, 7.134], [10.138, 7.206, 8.568], [9.32, 2.545, 11.598], [2.73, 6.331, 11.86], [5.577, 4.68, 10.405], [8.391, 1.663, 7.643], [2.964, 2.303, 10.3], [6.766, 9.087, 9.12], [2.854, 0.858, 6.316], [1.548, 0.157, 5.644], [4.211, 0.313, 5.6], [1.712, 1.287, 10.058], [0.249, 6.707, 9.987], [7.95, 6.393, 12.972], [4.138, 5.288, 9.938], [10.058, 5.152, 13.634], [2.601, 3.652, 11.104], [4.683, 4.481, 7.153], [9.091, 5.361, 12.359], [3.281, 10.425, 12.455], [5.771, 7.422, 13.86], [9.253, 2.268, 9.994], [3.076, 2.492, 6.391], [6.156, 2.669, 14.539], [1.445, 5.612, 9.7], [6.43, 4.784, 9.036], [9.672, 6.046, 10.999], [9.149, 4.119, 8.049], [6.442, 6.885, 12.494], [2.651, 0.53, 7.926], [3.097, 9.091, 11.55], [9.586, 7.378, 7.035], [9.504, 0.503, 5.61], [8.792, 3.213, 5.61], [6.974, 1.133, 5.42], [3.895, 1.307, 11.41], [6.045, 9.573, 6.765], [5.61, 1.698, 11.564], [5.433, 1.809, 7.307], [8.686, 4.574, 6.555], [0.324, 2.613, 12.074], [8.656, 10.258, 12.736], [2.699, 5.232, 10.66], [1.196, 0.878, 8.56], [4.86, 3.619, 14.753], [10.424, 8.464, 6.138], [6.825, 0.469, 18.005], [2.82, 7.813, 16.677], [1.566, 2.5, 18.962], [5.861, 9.313, 14.649], [10.143, 1.319, 20.765], [3.056, 3.949, 18.492], [1.345, 5.135, 18.518], [8.05, 5.346, 17.995], [5.218, 1.477, 17.329], [9.787, 4.324, 18.451], [10.252, 9.161, 18.359], [6.585, 9.041, 18.282], [6.643, 5.098, 22.154], [2.194, 4.95, 15.95], [4.894, 9.05, 22.518], [4.796, 2.596, 18.994], [4.894, 7.682, 21.048], [0.134, 8.28, 16.457], [3.138, 3.847, 20.568], [6.642, 6.565, 20.759], [10.146, 3.847, 20.571], [10.142, 5.096, 22.156], [3.14, 1.318, 20.762], [1.15, 1.341, 17.305], [4.89, 3.8, 22.518], [1.395, 9.046, 22.52], [3.216, 2.601, 16.836], [10.142, 6.566, 20.763], [4.928, 8.024, 18.948], [1.394, 3.8, 22.53], [1.392, 0.989, 22.58], [8.392, 0.993, 22.579], [2.035, 3.151, 14.195], [8.389, 6.244, 22.577], [6.65, 3.845, 20.57], [4.894, 0.991, 22.572], [1.728, 0.295, 15.686], [4.893, 2.432, 21.047], [6.65, 9.095, 20.565], [0.871, 9.287, 14.832], [1.392, 7.681, 21.045], [1.391, 6.243, 22.578], [8.393, 7.683, 21.046], [0.347, 4.049, 15.123], [8.431, 2.916, 18.95], [6.45, 3.1, 17.05], [10.256, 2.169, 14.712], [10.102, 5.538, 16.41], [10.142, 10.343, 22.151], [3.16, 8.887, 18.31], [1.276, 7.747, 18.845], [7.396, 9.848, 13.658], [3.144, 6.567, 20.763], [6.645, 10.346, 22.15], [10.145, 9.096, 20.564], [6.546, 8.568, 16.353], [6.456, 4.268, 18.559], [8.426, 8.302, 18.785], [1.392, 2.434, 21.054], [8.394, 2.436, 21.052], [3.142, 10.343, 22.15], [8.398, 3.801, 22.529], [10.394, 3.077, 17.001], [1.594, 10.256, 18.473], [3.141, 5.095, 22.154], [6.646, 1.317, 20.76], [4.329, 10.2, 17.44], [4.894, 6.243, 22.58], [8.396, 9.05, 22.521], [1.335, 6.542, 17.033], [3.142, 9.095, 20.563], [1.717, 8.056, 13.527], [4.664, 5.105, 18.253], [1.005, 1.882, 13.494], [8.353, 1.834, 16.524], [7.531, 3.476, 14.774], [4.378, 10.173, 13.567], [6.02, 1.208, 15.402], [8.579, 1.324, 12.356], [7.866, 5.646, 15.568], [3.261, 3.629, 15.335]]}, "structure_after_r2SCAN": {"cell_angstrom": [10.5, 10.5, 28.0], "elements": "O Si Si Si O O O Si O O O O O O O Si O O Si Si O O Si O O Si O O Si O Si O Si O Si O O O Si O O O O O Si Si O O O Si O O O O Si O O Si O O O O O Si O Si O Si Si Si O O O O O Hf O Hf O O Hf Hf Hf Hf Hf O O O Hf O O O O Hf O Hf O O O O O O O O O O O O O Hf O Hf Hf O Hf Hf O O O O Hf Hf O O O Hf O O Hf O Hf Hf Hf O O O Hf O O O O Hf O O O Al Ca O O O O Ca Al", "tags": "111010100110101011000100100011101000011111101111011010101000010100111010111121111111212121222221221212221222122122211111211122211122221122122121111111111", "positions_angstrom": [[9.378, 0.583, 17.243], [6.925, 9.425, 10.679], [2.049, 7.893, 11.943], [6.634, 8.382, 7.677], [5.894, 2.105, 13.0], [3.826, 2.789, 8.992], [8.427, 9.512, 11.294], [9.465, 2.589, 8.445], [0.504, 2.255, 7.981], [10.006, 9.942, 13.542], [0.836, 7.903, 10.853], [0.215, 10.23, 7.939], [6.21, 8.185, 11.441], [9.564, 5.928, 6.258], [6.204, 0.382, 10.913], [0.152, 10.073, 6.303], [8.4, 3.934, 11.821], [5.656, 3.109, 10.708], [8.408, 1.641, 6.008], [4.251, 2.934, 7.453], [5.741, 6.997, 7.679], [1.948, 0.633, 12.968], [5.97, 5.375, 7.6], [7.142, 5.053, 6.536], [5.869, 5.585, 11.692], [5.689, 0.572, 6.27], [8.088, 7.968, 7.134], [10.138, 7.206, 8.568], [9.243, 2.55, 11.594], [2.731, 6.396, 11.815], [5.546, 4.696, 10.385], [8.391, 1.663, 7.643], [2.937, 2.33, 10.285], [6.766, 9.087, 9.12], [2.854, 0.858, 6.316], [1.548, 0.157, 5.644], [4.211, 0.313, 5.6], [1.688, 1.306, 10.055], [0.22, 6.689, 9.973], [7.908, 6.449, 12.851], [4.107, 5.288, 9.9], [10.021, 5.214, 13.474], [2.577, 3.674, 11.097], [4.683, 4.481, 7.153], [9.006, 5.377, 12.247], [3.235, 10.48, 12.351], [5.802, 7.413, 13.873], [9.248, 2.263, 9.99], [3.076, 2.492, 6.391], [5.926, 2.844, 14.469], [1.424, 5.61, 9.697], [6.43, 4.784, 9.036], [9.567, 6.008, 10.866], [9.149, 4.119, 8.049], [6.39, 6.927, 12.444], [2.651, 0.53, 7.926], [2.983, 9.163, 11.443], [9.586, 7.378, 7.035], [9.504, 0.503, 5.61], [8.792, 3.213, 5.61], [6.974, 1.133, 5.42], [3.891, 1.323, 11.325], [6.045, 9.573, 6.765], [5.584, 1.733, 11.523], [5.433, 1.809, 7.307], [8.686, 4.574, 6.555], [0.215, 2.618, 12.14], [8.671, 10.285, 12.741], [2.683, 5.258, 10.655], [1.196, 0.878, 8.56], [4.611, 3.8, 14.554], [10.424, 8.464, 6.138], [6.367, 0.743, 17.928], [2.224, 8.17, 16.401], [1.085, 2.713, 18.726], [5.805, 9.384, 14.542], [9.628, 1.587, 20.592], [2.56, 4.16, 18.297], [0.835, 5.368, 18.43], [7.566, 5.599, 17.802], [4.753, 1.711, 17.174], [9.292, 4.59, 18.32], [9.749, 9.392, 18.188], [6.051, 9.326, 18.194], [6.128, 5.366, 21.98], [1.886, 5.131, 15.982], [4.38, 9.318, 22.345], [4.316, 2.852, 18.827], [4.38, 7.95, 20.874], [-0.352, 8.459, 16.348], [2.624, 4.115, 20.395], [6.128, 6.833, 20.586], [9.632, 4.115, 20.398], [9.628, 5.364, 21.983], [2.626, 1.586, 20.589], [0.627, 1.568, 17.034], [4.376, 4.068, 22.345], [0.881, 9.314, 22.346], [2.873, 2.81, 16.65], [9.627, 6.834, 20.59], [4.388, 8.244, 18.789], [0.88, 4.067, 22.357], [0.878, 1.257, 22.407], [7.878, 1.261, 22.406], [1.837, 3.446, 14.076], [7.875, 6.512, 22.404], [6.135, 4.113, 20.397], [4.379, 1.259, 22.399], [1.555, 0.404, 15.634], [4.379, 2.7, 20.874], [6.136, 9.363, 20.391], [0.86, 9.286, 14.896], [0.878, 7.949, 20.872], [0.877, 6.511, 22.404], [7.879, 7.951, 20.872], [0.113, 4.211, 15.07], [7.91, 3.189, 18.782], [5.923, 3.382, 16.877], [10.352, 2.188, 14.897], [9.738, 5.771, 16.23], [9.628, 10.611, 21.978], [2.656, 9.175, 18.15], [0.816, 7.984, 18.686], [7.434, 9.874, 13.702], [2.63, 6.835, 20.59], [6.131, 10.614, 21.976], [9.63, 9.363, 20.39], [6.216, 8.702, 16.313], [5.94, 4.543, 18.392], [7.918, 8.563, 18.658], [0.878, 2.702, 20.881], [7.88, 2.704, 20.879], [2.628, 10.61, 21.976], [7.884, 4.069, 22.356], [9.857, 3.347, 16.889], [1.094, 10.494, 18.278], [2.627, 5.363, 21.981], [6.132, 1.585, 20.587], [3.971, 10.384, 17.351], [4.38, 6.511, 22.407], [7.882, 9.317, 22.348], [0.863, 6.757, 16.952], [2.628, 9.362, 20.39], [1.692, 8.125, 13.483], [4.152, 5.36, 18.074], [0.996, 1.965, 13.546], [7.849, 2.084, 16.608], [7.308, 3.642, 14.728], [4.369, 10.159, 13.406], [5.744, 1.394, 15.336], [8.479, 1.345, 12.35], [7.476, 5.921, 15.449], [3.037, 3.9, 15.222]]}, "run_times": ["melt and quench of 2 cells with the learned potential PET-MAD, 64 runs (153 atoms): 3,004 to 7,152 s each on 4 vCPUs (AMD EPYC).", "r²SCAN relaxation, 128 runs (153 atoms): 80 to 699 s each on 16 vCPUs (AMD EPYC, Intel Xeon).", "HSE06 single point, 4 runs (153 atoms): 375 to 753 s each on 16 vCPUs (AMD EPYC, Intel Xeon)."]}